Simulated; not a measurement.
{"fragment": "Co(iPr-amd)2", "formula": "CoC16H34N4", "covered_by": "H*, 9 in the cell, or 6.1 a nm²", "abbreviations": {"iPr-amd": "N,N'-diisopropylacetamidinate, C8H17N2"}, "face": "CoSi₂(111)", "about": "Part of a network of reactions for the thermal atomic layer deposition of CoSi2 on itself. The slab was cut from the crystal at rev-vdW-DF2's lattice (a = 5.349 Å), and is 10.7 Å thick, with its lowest 50% of atoms held and Si outermost. In rev-vdW-DF2 it had the lowest surface energy of 18 endings of 9 low-index faces that aren't polar, each in its smallest cell, at chemical potentials midway between those of the film's equilibria with its two neighbouring solids. In rev-vdW-DF2's tests of this slab with Cl, CO and an adatom, a finer k-mesh than the energies' moved an energy of adsorption by up to 0.02 eV (1.6%), a wider cell (where the site was the same) by 0.01 eV (1.2%), and more held layers by 0.09 eV (7.5%), where the percentages are of those energies' mean size.", "method": "Plane-wave PAW DFT in our DFT code. rev-vdW-DF2 made the structures and vibrations, from starts that learned potentials proposed, and r²SCAN+rVV10, optB88-vdW and RPBE are single points on those structures. optB88-vdW is close kin to rev-vdW-DF2, so their agreement shows little. RPBE has no dispersion, so it binds large fragments too weakly, to the slab and to each other. A star marks what is adsorbed. Energies are electronic, with no zero-point energy unless they say so. PET-MAD ran with D3 dispersion. The slab is Co48Si96, with its lowest 72 atoms held, in a cell of 1.49 nm² by 30 Å, with a dipole correction. Its k-mesh is 2×2 shifted for structures and 3×3 shifted for energies, which are extrapolated from a Gaussian smearing of 0.2 eV. Each energy had a search for lower electronic states. rev-vdW-DF2's also tested for a magnet, and the other methods have spin only where it found one. In a bond or a structure the slab's atoms are marked (s) and the layer's (l), and z is from the slab's highest atom under the layer alone. Atoms count as bonded within 1.22 times the sum of their covalent radii plus 0.1 Å, and hollows of different stacking aren't told apart. Wavenumbers are with the slab held still, so by the reduced mass the stretch of a bond to one of its atoms is too low, by up to about half where that atom is much the lighter. The layer is held still too, so the stretch of a heavy atom's bond to one of its light atoms can be several times too low. The layer's copies are spectators, and whatever the equation names is added to them. Every structure has that same count, which stay whole on the slab but are arranged anew, and its energy is taken against the layer alone, as its own search arranged it, which needn't be the lowest way. What is added can squeeze the spectators into the rest of a small cell, which can cost more than on a wide face at this coverage. Only a metal atom that is added, bare or in a complex, may bond to spectators, and not if one of its ligands is their like. Any other bond to one counts as another species, and so as another step. Whether such a layer would form, or last at a process's temperature, isn't tested here.", "the_layer_alone_in_rev-vdW-DF2": {"copies_by_their_bonds": {"H to 1 Co and 1 Si": 9}}, "known_errors": ["Against 9 binding energies of H, O and small molecules on Ru, Rh and Ir, derived from measurements, the mean absolute error was 0.33 eV (29% of the mean size) in rev-vdW-DF2, 0.49 (43%) in r²SCAN+rVV10, 0.33 (29%) in optB88-vdW and 0.29 (25%) in RPBE. In rev-vdW-DF2, all of them were too strong. RPBE's error is mostly that of NH₃ and two alkanes, which it binds too weakly or not at all. In rev-vdW-DF2, 7 differences between them of over 0.2 eV (0.61 on average) were 25% off, and 100% had the right sign. So rev-vdW-DF2 missed our pass mark (0.2 eV and 25%, with differences under 50% off and 85% right in sign). Trends between faces are barely tested. No measured case had a halogen, a precursor or a large ligand, or was on Mo or a compound.", "In all 26 whole reactions that were checked against tabulated enthalpies (of metal halides, carbonyls and RuO₄), all four methods put the way from the gaseous precursor to the film too far uphill, by a mean 1.6 to 1.9 eV a molecule (47% to 57% of the mean size). Their spread doesn't show this error, and how it's shared among the steps is unknown.", "That check is of clean faces. Among spectators only two values were checked, water's binding among O on Ru and CO's barrier to burning among O on Rh (with 0.44 of a layer, against the measured 0.5), and the mean absolute error was 0.18 eV (20% of the mean size) in rev-vdW-DF2, 0.33 (37%) in r²SCAN+rVV10, 0.18 (21%) in optB88-vdW and 0.27 (30%) in RPBE. These are too few for a pass.", "A lower arrangement may exist. A fragment that is no step's reactant has seldom had such a start.", "Of 161 random states and tops on covered faces, a search twice as long from another seed found one lower by over 0.1 eV for 29 (18%), by 1.12 eV at most, and only a higher one for 25. It found one for 1 of the 2 that had none.", "In 14 random cases with no spin in the narrower cells, VASP's r²SCAN+rVV10 gave the saddles' heights over their two ends within 0.008 eV of this program's on average (1.0% of their mean size), and 0.04 eV at worst."], "search": "The learned potential PET-MAD relaxed 56 starts, and then 32 changes to the lowest. The starts brought the free molecule down onto the layer or into a hole in it, or took its poses from the clean face, so a lower form may lie behind a barrier. One more had DFT's state on the clean face, held while the spectators settled. Another learned potential relaxed the lowest again. DFT relaxed 5 of the proposed structures.", "reaction": "Co(iPr-amd)2(g) → Co(iPr-amd)2*", "its_energy_eV": {"covered": {"rev-vdW-DF2": -2.0, "r²SCAN+rVV10": -1.97, "optB88-vdW": -2.29, "RPBE": 1.62, "range": "3.91 eV, 198% of their mean size (0.32 eV without RPBE)", "signs": "differ, but only by RPBE's"}, "clean": {"rev-vdW-DF2": -2.97, "r²SCAN+rVV10": -3.02, "optB88-vdW": -3.19, "RPBE": 0.45}}, "rise_from_the_clean_face_eV": {"rev-vdW-DF2": 0.97, "r²SCAN+rVV10": 1.04, "optB88-vdW": 0.9, "RPBE": 1.17, "range": "0.27 eV, 26% of their mean size (0.14 eV without RPBE)", "signs": "agree"}, "in_rev-vdW-DF2": {"bonded": "Co to 1 Co and 2 Si; N to 1 Si (×2)", "bonded_on_the_clean_face": "Co to 1 Co and 1 Si; N to 1 Si (×2)", "bonds_to_the_slab_Å": {"Co1–Si(s)": [2.34, 2.81], "Co1–Co(s)": [2.46], "N7–Si(s)": [1.91], "N34–Si(s)": [1.89]}, "own_bonds_Å": {"C2–C6": 1.52, "C6–N7": 1.38, "N7–C8": 1.5, "C8–C10": 1.54, "C8–C14": 1.53, "Co1–N18": 1.98, "C6–N18": 1.32, "N18–C19": 1.49, "C19–C21": 1.54, "C19–C25": 1.52, "C29–C33": 1.5, "Co1–N34": 2.16, "C33–N34": 1.43, "N34–C35": 1.5, "C35–C37": 1.53, "C35–C41": 1.53, "Co1–N45": 2.23, "C33–N45": 1.29, "N45–C46": 1.48, "C46–C48": 1.53, "C46–C52": 1.53}, "bader_charge_e": -0.84, "bader_charges_e": {"Co1": 0.58, "C2": 0.01, "C6": 0.96, "N7": -1.32, "C8": 0.31, "C10": 0.03, "C14": 0.01, "N18": -1.1, "C19": 0.34, "C21": 0.03, "C25": 0.01, "C29": 0.01, "C33": 0.97, "N34": -1.32, "C35": 0.32, "C37": 0.01, "C41": 0.02, "N45": -1.12, "C46": 0.33, "C48": 0.02, "C52": 0.01}, "work_function_eV": {"the_layer_alone": 4.53, "with_it": 3.15}, "moment_of_the_cell_μB": 2.05, "to_the_nearest_spectators_Å": ["H36–H(l) 2.04", "H5–H(l) 2.09", "H27–H(l) 2.21"], "structure_Å": "Co1 0.00 0.00 1.83; C2 -0.15 -4.02 3.26; H3 -0.22 -4.12 4.36; H4 -1.15 -4.21 2.85; H5 0.50 -4.81 2.87; C6 0.32 -2.65 2.80; N7 1.56 -2.51 2.20; C8 2.74 -3.27 2.73; H9 3.05 -3.99 1.95; C10 2.59 -4.03 4.05; H11 2.08 -5.00 3.98; H12 3.61 -4.24 4.42; H13 2.09 -3.42 4.82; C14 3.89 -2.27 2.96; H15 4.84 -2.82 3.04; H16 3.72 -1.72 3.90; H17 3.99 -1.57 2.12; N18 -0.50 -1.61 2.85; C19 -1.71 -1.74 3.71; H20 -2.02 -2.79 3.78; C21 -1.31 -1.27 5.12; H22 -2.17 -1.35 5.80; H23 -0.97 -0.23 5.09; H24 -0.49 -1.88 5.51; C25 -2.93 -0.97 3.18; H26 -2.66 0.04 2.85; H27 -3.38 -1.48 2.33; H28 -3.69 -0.89 3.98; C29 0.91 3.75 3.31; H30 1.68 4.15 2.63; H31 1.34 3.72 4.33; H32 0.06 4.44 3.32; C33 0.51 2.38 2.86; N34 1.45 1.57 2.14; C35 2.62 1.14 2.97; H36 3.10 0.37 2.36; C37 3.65 2.24 3.26; H38 4.62 1.76 3.50; H39 3.37 2.85 4.12; H40 3.81 2.89 2.39; C41 2.16 0.49 4.28; H42 1.50 -0.37 4.09; H43 1.63 1.21 4.92; H44 3.04 0.14 4.84; N45 -0.60 1.75 3.07; C46 -1.68 2.27 3.94; H47 -2.34 1.40 4.09; C48 -1.20 2.68 5.34; H49 -2.07 2.73 6.01; H50 -0.72 3.67 5.35; H51 -0.49 1.95 5.75; C52 -2.55 3.36 3.30; H53 -3.38 3.60 3.99; H54 -2.99 3.01 2.36; H55 -2.00 4.29 3.10; Co(s) 0.56 -0.21 -0.56; Si(s) 1.59 1.71 0.26; Si(s) -1.60 -0.19 0.13; Si(s) 1.62 -2.08 0.34; H(l) 4.25 1.06 0.82; H(l) 0.87 -4.69 0.82; H(l) -2.33 -2.76 0.87"}, "notes": ["Each method takes the free molecule at its own lowest spin, with 1 unpaired electron in rev-vdW-DF2, but 3 in r²SCAN+rVV10 and 3 in RPBE. On the surface they all began from rev-vdW-DF2's spin, so one that favours another may bind it too weakly, by up to several tenths of an eV."], "run_times": ["a search for a fragment's layers with the learned potential PET-MAD (179 atoms): 4,039 s on 16 vCPUs (Intel Xeon).", "anneals by molecular dynamics, and relaxations with a learned potential, and not DFT (153 atoms): 108 s on one shared H100.", "relaxations with a learned potential, and not DFT, 2 runs (153 to 208 atoms): 1 to 2 s each on one shared H100.", "rev-vdW-DF2 relaxation of a slab in our DFT code, 9 runs (153 to 208 atoms): 73 to 2,563 s each on 16 vCPUs (AMD EPYC, Intel Xeon).", "rev-vdW-DF2 single point on a slab in our DFT code, with a search for lower electronic states, 3 runs (153 atoms): 43 to 1,277 s each on 16 vCPUs (Intel Xeon).", "a search for a fragment's poses with the learned potential PET-MAD (199 atoms): 2,814 s on 16 vCPUs (AMD EPYC).", "a search for a fragment's poses among spectators with the learned potential PET-MAD (208 atoms): 1,398 s on 16 vCPUs (Intel Xeon).", "a search for spectators' places around a held fragment with the learned potential PET-MAD (208 atoms): 200 s on 16 vCPUs (Intel Xeon).", "r²SCAN+rVV10 single point on a slab in our DFT code, with a search for lower electronic states (153 atoms): 252 s on 16 vCPUs (AMD EPYC).", "optB88-vdW single point on a slab in our DFT code, with a search for lower electronic states (153 atoms): 73 s on 16 vCPUs (AMD EPYC).", "RPBE single point on a slab in our DFT code, with a search for lower electronic states (153 atoms): 84 s on 16 vCPUs (AMD EPYC).", "rev-vdW-DF2 single point on a slab in our DFT code, with a search for lower electronic states (208 atoms): 302 s on 32 vCPUs (AMD EPYC).", "rev-vdW-DF2 force constants of an adsorbate by finite differences in our DFT code, 10 runs (208 atoms): 1,386 to 6,443 s each on 16 vCPUs (AMD EPYC, Intel Xeon).", "r²SCAN+rVV10 single point on a slab in our DFT code, with a search for lower electronic states (208 atoms): 965 s on 32 vCPUs (Intel Xeon).", "optB88-vdW single point on a slab in our DFT code, with a search for lower electronic states (208 atoms): 360 s on 32 vCPUs (AMD EPYC).", "RPBE single point on a slab in our DFT code, with a search for lower electronic states (208 atoms): 376 s on 32 vCPUs (Intel Xeon)."]}